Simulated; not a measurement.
{"material": "amorphous Zn₅₇Mg₂₀Ga₁₄Al₉ oxide", "nominal_atomic_percent": {"Al": 4.26, "Ga": 6.62, "Mg": 9.46, "O": 52.72, "Zn": 26.95}, "how_its_cells_were_made": "The learned potential PET-MAD-S 1.6 cooled 6 melts of about 100 atoms (starting temperature 2600 to 3000 K) at 57 to 66 K/ps, with its pressure corrected to DFT's, to 45% of their starting temperature, and then to 300 K in a few ps. VASP, in r²SCAN+rVV10 without spin, then relaxed each glass's atoms and volume at 0 K. Springs kept the hot anions from pairing. So fast a quench leaves more disorder than a real glass has, and the composition may really crystallise or unmix.", "cell": "Number 1 of 6. One cell's values scatter about the glass's.", "atoms_in_the_cell": {"Al": 4, "Ga": 6, "Mg": 10, "O": 52, "Zn": 27}, "structure": {"method": "A learned potential's quench, last relaxed in r²SCAN+rVV10 by our DFT code.", "cubic_cell_side_angstrom": 10.663, "positions_angstrom": {"Al": [[3.55, 9.08, 1.19], [9.59, 2.82, 7.33], [2.54, 6.92, 7.12], [2.34, 3.43, 0.63]], "Ga": [[7.53, 9.05, 8.76], [7.84, 7.76, 5.65], [10.18, 6.13, 10.52], [1.65, 4.28, 8.5], [0.7, 9.9, 3.0], [3.39, 6.49, 4.35]], "Mg": [[0.85, 4.7, 2.91], [8.81, 5.05, 5.06], [4.01, 5.95, 1.35], [2.14, 9.44, 6.27], [7.58, 1.65, 10.13], [7.06, 6.06, 0.36], [1.92, 0.27, 0.33], [6.13, 5.29, 3.6], [7.29, 2.36, 2.53], [10.45, 2.39, 4.33]], "O": [[6.05, 3.36, 3.69], [4.0, 1.41, 3.68], [3.3, 7.71, 5.75], [0.95, 0.1, 7.32], [3.21, 4.3, 1.89], [3.66, 10.44, 7.04], [5.07, 9.42, 1.98], [2.38, 5.21, 7.1], [0.1, 0.44, 10.58], [0.71, 2.93, 7.71], [0.69, 3.53, 1.17], [8.51, 2.56, 1.05], [8.86, 2.0, 8.67], [1.64, 6.23, 3.94], [6.05, 1.11, 6.04], [7.45, 8.27, 2.41], [6.63, 7.79, 10.01], [9.5, 1.69, 5.89], [2.96, 3.64, 9.65], [10.25, 5.96, 1.68], [8.16, 7.44, 7.51], [6.14, 8.47, 5.23], [3.4, 7.52, 8.57], [7.04, 5.94, 5.22], [2.84, 1.79, 1.0], [9.93, 9.1, 2.22], [1.02, 5.62, 9.59], [9.59, 3.96, 3.64], [0.9, 9.43, 4.75], [7.87, 10.21, 10.43], [3.62, 10.13, 10.36], [4.26, 4.98, 5.03], [2.17, 9.81, 1.93], [0.99, 7.76, 6.97], [9.33, 6.96, 4.65], [0.35, 1.08, 2.93], [5.63, 2.1, 9.33], [8.58, 5.52, 9.94], [5.91, 5.26, 8.12], [9.18, 9.71, 8.1], [3.67, 2.58, 6.66], [7.36, 0.66, 3.46], [10.59, 7.95, 10.01], [4.69, 6.66, 3.03], [8.98, 4.38, 6.88], [7.48, 5.51, 2.17], [8.6, 9.57, 5.27], [5.77, 1.75, 1.4], [3.15, 7.49, 0.67], [5.99, 9.76, 8.12], [1.57, 3.21, 4.25], [5.26, 5.39, 0.01]], "Zn": [[5.56, 5.41, 6.32], [10.2, 0.58, 8.74], [4.57, 3.03, 2.4], [6.69, 9.12, 0.83], [10.3, 1.9, 1.15], [2.65, 3.96, 5.6], [5.79, 8.19, 3.41], [7.97, 5.5, 8.09], [10.08, 8.0, 8.03], [7.79, 0.81, 5.42], [8.92, 7.0, 2.67], [9.68, 9.48, 0.31], [4.55, 1.23, 0.04], [2.16, 1.53, 7.09], [4.16, 9.39, 8.64], [10.12, 10.3, 6.17], [5.4, 9.86, 6.21], [0.5, 7.46, 4.92], [8.42, 9.73, 3.29], [1.88, 7.36, 9.95], [2.24, 1.76, 3.07], [5.12, 6.75, 9.22], [9.0, 4.33, 1.76], [4.98, 3.95, 9.39], [5.05, 1.4, 7.66], [5.47, 0.43, 2.91], [4.96, 2.43, 5.07]]}}, "density": {"method": "The volume that VASP's r²SCAN+rVV10 gave after the learned potential's quench.", "known_error": "It was 4% from the measured density (root mean square) in 45 oxide glasses and dense films.", "g_per_cm3": 4.61}, "thermal_conductivity": {"method": "Calculated by the harmonic theory of Allen and Feldman, in r²SCAN+rVV10 without spin, by our plane-wave PAW DFT code. That relaxed the cell's atoms again at its volume, to 0.003 eV/Å, and found its force constants by perturbation theory, at 500 eV and Γ. They were interpolated to 4×4×4 wavevectors, with the long-ranged forces of the Born charges. A mode's diffusivity sums its couplings to the others by the heat flux, and we gave that sum's delta function a Gaussian's standard deviation of 1.1 meV, which is four spacings of the lower half of the modes. The modes have Bose–Einstein statistics, and the structure is frozen at every temperature. Anharmonicity, the long free paths of sound waves, any electrons' heat and a film's interfaces are left out.", "known_error": "It usually reads low, and it failed its check on films. For about 55 bulk oxide glasses at room temperature, it gave a median 0.8 of the measured value, and 0.65 to 1.1 for eight in ten. About a quarter of those were measured as diffusivities, which we multiplied by our own heat capacities. For 19 oxide and nitride films the median was 0.8 too, but that range was 0.5 to 1.6, and it predicted the changes between one laboratory's films no better than assuming none. In–Zn and In–Ga–Zn oxides read 0.45 to 0.75, and no oxide of Hf or Zr could be checked. Other temperatures are nearly unchecked, and the cold values can be much lower still, as Si₃N₄'s was at 100 K.", "at_300_k_w_per_m_k": 0.808, "along_x_y_and_z_at_300_k_w_per_m_k": [0.863, 0.762, 0.8], "by_temperature_w_per_m_k": {"100 K": 0.456, "150 K": 0.6, "200 K": 0.697, "250 K": 0.763, "300 K": 0.808, "400 K": 0.863, "500 K": 0.892, "600 K": 0.91}}, "dielectric_response": {"method": "Perturbation theory in r²SCAN+rVV10 by our DFT code, on a shifted 2×2×2 mesh, with the ions' part from the harmonic modes at Γ. One soft mode can dominate that part in a cell.", "known_error": "These weren't themselves checked against measurements. In 356 oxide cells both constants were a median 2% above those of a method in VASP, whose static constant erred by about 25% against measured oxides. That one was 1.6 to 1.8 times too high for five of nine films with much La or Zr, and only 0.4 to 0.6 of the four highest measured constants, those of Nb₂O₅, SrTa₂O₆, LaLuO₃ and a bismuth borate.", "electronic_dielectric_constant": 3.54, "static_dielectric_constant": 9.88, "mean_born_charges_e": {"Al": 2.58, "Ga": 2.78, "Mg": 1.98, "O": -1.94, "Zn": 2.01}}, "run_times": ["r²SCAN+rVV10 relaxation, perturbation theory with a field and Allen–Feldman sums in our DFT code (99 atoms): 541 s on 16 vCPUs (AMD EPYC)."]}